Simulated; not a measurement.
{"formula": "BaIn2Si3O10", "space_group": "P2_1/m", "property": "spin–orbit splittings at the band edges", "method": {"name": "r²SCAN with spin–orbit coupling", "program": "dft", "known_error": "In our tests on 11 semiconductors with no atom heavier than tellurium, r²SCAN's split-off energies were typically 5% under the measured ones (in Carrier and Wei, arXiv:cond-mat/0403409), while its gaps are usually too narrow, and its spin splittings have had only one test against measurement (Sakano et al., arXiv:1205.3005)."}, "notes": ["The bands, and so the gap, were made self-consistent with spin–orbit coupling, with no atom moved.", "The crystal has an inversion, which with time reversal keeps every level twofold, so no band's spins are split.", "Coordinates of k are in the reciprocal axes of the conventional cell.", "The remaining notes are on the crystal's structure and ground state.", "The gap in r²SCAN is typically 20 to 30% too narrow, by our tests."], "structure": {"cell": {"a": 5.34, "b": 11.995, "c": 6.651, "beta": 106.5}, "sites": [["Ba", "2e", 0.2442, 0.25, 0.4781], ["In", "4f", 0.1569, 0.6, 0.1785], ["Si", "2e", 0.423, 0.25, 0.0115], ["Si", "4f", 0.3005, 0.5569, 0.709], ["O", "2e", 0.122, 0.25, 0.8686], ["O", "2e", 0.6387, 0.25, 0.8828], ["O", "4f", 0.0952, 0.5475, 0.8535], ["O", "4f", 0.1493, 0.6177, 0.4921], ["O", "4f", 0.4399, 0.0592, 0.6918], ["O", "4f", 0.4612, 0.1419, 0.1651]], "relaxed_in": "r²SCAN", "starting_structure": "a guess, made by putting other elements into another crystal's structure, and relaxing or resizing it with learned potentials"}, "values": {"r²SCAN_gap_without_the_coupling_eV": 3.81, "r²SCAN_gap_with_the_coupling_eV": 3.81, "valence_top_at": "zone-boundary point k = (0, 0, 0.5)", "conduction_bottom_at": "Γ", "valence_spin_splitting_meV": 0, "valence_spin_splitting_coefficient_α_eV_Å": 0, "conduction_spin_splitting_meV": 0, "conduction_spin_splitting_coefficient_α_eV_Å": 0}, "ground_state": {"method": "r²SCAN", "program": "dft", "energy_above_hull_meV_per_atom": 0, "magnetic_order": "none"}, "notes_on_the_results": {"notes": ["Without the coupling, neither edge is a threefold level that lies clear of the other bands, so no split-off energy is given."]}, "run_times": {"this_property": ["r²SCAN+SOC single point with band energies (32 atoms, 24 k-points, with a search for the band edges over many further k-points): 36 s on 16 vCPUs (AMD EPYC)."]}}